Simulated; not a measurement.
{"formula": "MgZr4Rh", "space_group": "P4/mmm", "property": "electron–phonon coupling and superconductivity", "method": {"name": "Harmonic phonons and their coupling to the electrons by linear response in r²SCAN, without spin–orbit coupling, and then the isotropic Eliashberg equations, with an assumed μ* of 0.13, the conventional value (arXiv:cond-mat/9604124), which we take at the phonons' root mean square energy", "program": "dft", "known_error": "In our tests on 39 superconductors it gave 0.3 to 5.5 times the measured transition temperature, and typically 1.3 times, on 20 its λ was typically 1.5 times the value inferred from experiment, and a few metals that hardly superconduct, or don't, got transitions of up to 12 K."}, "notes": ["The mesh of phonons stands for a supercell 12 Å wide. The electrons' smearing of 0.4 eV, with which the phonons were calculated, can hide a weak charge-density wave. For the sums over the Fermi surface, the phonons and their coupling were interpolated onto a much denser mesh.", "Our own script gets the gap at 0 K, which is Δ and not 2Δ, from the isotropic transition by Mitrović's fit, the coherence length from that gap, and the penetration depth from λ and the plasma energy, as means over directions for a crystal without defects."], "caution": "Some of these results are doubtful; see the notes after them.", "values": {"electron_phonon_coupling_lambda": 0.45, "lambda_by_the_element_that_moves": {"Mg": 0.05, "Zr": 0.28, "Rh": 0.13}, "three_lowest_branches_share_of_lambda_percent": 38, "most_strongly_coupled_share_of_the_zone_that_gives_half_of_lambda_percent": 40, "superconducting_temperature_K": 0.52, "superconducting_temperature_at_other_mu_star_K": {"0.10": 1.0, "0.16": 0.23}, "superconducting_temperature_anisotropic_K": 0.64, "superconducting_temperature_by_mcmillans_formula_K": 0.63, "superconducting_temperature_by_allen_and_dynes_formula_K": 0.64, "superconducting_gap_meV": 0.08, "london_penetration_depth_nm": 68, "coherence_length_nm": 700, "sommerfeld_coefficient_with_phonon_enhancement_mJ_per_K2_per_mol_of_formula_units": 14, "states_of_both_spins_at_fermi_level_per_eV_per_atom": 0.67, "plasma_energy_eV": 3.5, "root_mean_square_fermi_speed_1e6_m_per_s": 0.39, "coupling_weighted_logarithmic_mean_phonon_energy_meV": 12, "coupling_weighted_root_mean_square_phonon_energy_meV": 16, "lambda_times_mean_square_phonon_energy_meV2": 120, "phonon_energy_below_which_half_of_lambda_lies_meV": 13, "highest_phonon_energy_meV": 31}, "structure": {"cell": {"a": 3.294, "c": 11.772}, "sites": [["Mg", "1a", 0, 0, 0], ["Zr", "2g", 0, 0, 0.361], ["Zr", "2h", 0.5, 0.5, 0.1852], ["Rh", "1d", 0.5, 0.5, 0.5]], "relaxed_in": "r²SCAN", "starting_structure": "a calculated one from the Open Quantum Materials Database"}, "ground_state": {"method": "r²SCAN", "program": "dft", "energy_above_hull_meV_per_atom": 12, "magnetic_order": "none"}, "notes_on_the_results": {"notes": ["The density of states is averaged over much less than 0.1 eV, and a mean over that range differs from it.", "The anisotropic transition temperature is from equations that let the gap vary over the Fermi surface, and follow the density of states away from the Fermi level. At a quarter of that temperature, the middle 90% of the states at the Fermi level have gaps of 0.066 to 0.118 meV, a spread of 57% of their mean. With a transition under 1 K, that spread is unsure, and isn't among the values.", "With an eighth of the points on the mesh for the Fermi surface, λ comes out within 1%, and the transition within 0.1 K. The full mesh's density of states is within 3% of the converged one. The phonons' own mesh wasn't refined. At q = (0, 0, 0.5), q = (0.5, 0, 0.5) and q = (0.5, 0.5, 0.5) in the reciprocal axes of the cell that is given, where a distortion would double the primitive cell, the phonons are merely interpolated, so an instability there could be missed."]}, "run_times": {"this_property": ["r²SCAN single point, 2 runs (6 atoms): 8 s (64 k-points) and 16 s (726 k-points) on 4 vCPUs (Intel Xeon).", "r²SCAN relaxation (6 atoms, 288 k-points, 2 steps): 15 s on 4 vCPUs (Intel Xeon).", "r²SCAN DFPT electron–phonon coupling with its ground state, Boltzmann resistivity and Eliashberg equations (6 atoms, 432 k-points, 16-point q-mesh, 8,192-point fine k- and q-mesh): 6.1 min on 60 vCPUs (Intel Xeon).", "Together these used 6.1 vCPU-hours."]}}